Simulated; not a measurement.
{"formula": "C8H13CdCl2N5O4", "space_group": "P-1", "property": "effective masses", "method": {"name": "r²SCAN+rVV10 without spin–orbit coupling or phonons, as the bare bands' conductivity masses, averaged over each edge's carriers at 300 K", "program": "The DFT code and BoltzTraP2 26.3.1"}, "notes": ["A carrier's mass is the harmonic mean over directions.", "The distance to the next band is the least at one k-point, among the states within 0.1 eV of the edge.", "A density-of-states mass gives the effective density of states at 300 K, and can lie under the conductivity mass where a band isn't parabolic.", "Values are capped at 50 mₑ. A heavier mass is only rough, and the interpolation's noise can make it far too light.", "The remaining notes are on the crystal's structure and ground state.", "The gap in r²SCAN+rVV10 is typically 20 to 30% too narrow, by our tests."], "caution": "Some of these results are doubtful; see the notes after them.", "values": {"electron_mass_mₑ": 14, "electron_masses_by_direction_mₑ": {"at 5° from b": 6.7, "at 16° from the normal to the bc plane": 16, "normal to the ab plane": "over 50"}, "electron_mass_within_layers_mₑ": 9.4, "electron_density_of_states_mass_mₑ": 8.2, "effective_density_of_conduction_states_at_300_K_per_cm3": 5.9e+20, "conduction_bottom_at": "Γ", "distance_to_the_next_conduction_band_eV": 0.04, "hole_mass_mₑ": 29, "hole_masses_by_direction_mₑ": {"at 11° from a": 13, "at 4° from c": 47, "at 3° from the normal to the ac plane": "over 50"}, "hole_mass_within_layers_mₑ": 25, "hole_density_of_states_mass_mₑ": 13, "effective_density_of_valence_states_at_300_K_per_cm3": 1.1e+21, "valence_top_at": "Γ", "distance_to_the_next_valence_band_eV": 0.03}, "structure": {"cell": {"a": 7.259, "b": 7.752, "c": 12.328, "alpha": 85.18, "beta": 75.62, "gamma": 79.28}, "sites": [["Cd", "2i", 0.2238, 0.4909, 0.0576], ["C", "2i", 0.0335, 0.2093, 0.7803], ["C", "2i", 0.0781, 0.6003, 0.6139], ["C", "2i", 0.0795, 0.4342, 0.6707], ["C", "2i", 0.2013, 0.2907, 0.6156], ["C", "2i", 0.2748, 0.9697, 0.6735], ["C", "2i", 0.3164, 0.4438, 0.4617], ["C", "2i", 0.3818, 0.0933, 0.1494], ["C", "2i", 0.4223, 0.9597, 0.8266], ["O", "2i", 0.0215, 0.2554, 0.3536], ["O", "2i", 0.2163, 0.9242, 0.4087], ["O", "2i", 0.3087, 0.2703, 0.1816], ["O", "2i", 0.4489, 0.95, 0.7072], ["N", "2i", 0.024, 0.6204, 0.226], ["N", "2i", 0.1689, 0.1478, 0.687], ["N", "2i", 0.2031, 0.5934, 0.5087], ["N", "2i", 0.3218, 0.2873, 0.5143], ["N", "2i", 0.4287, 0.4596, 0.3578], ["H", "2i", 0.0154, 0.877, 0.1491], ["H", "2i", 0.1214, 0.0306, 0.4074], ["H", "2i", 0.1812, 0.8823, 0.7234], ["H", "2i", 0.2077, 0.7138, 0.4654], ["H", "2i", 0.1946, 0.2693, 0.2458], ["H", "2i", 0.2836, 0.0068, 0.1957], ["H", "2i", 0.3109, 0.9409, 0.585], ["H", "2i", 0.3397, 0.9633, 0.3774], ["H", "2i", 0.3271, 0.8681, 0.8693], ["H", "2i", 0.3589, 0.0932, 0.8532], ["H", "2i", 0.3927, 0.0845, 0.0601], ["H", "2i", 0.4029, 0.5684, 0.3087], ["H", "2i", 0.4716, 0.3467, 0.3156], ["Cl", "2i", 0.0318, 0.7177, 0.9451], ["Cl", "2i", 0.4901, 0.6517, 0.0994]], "relaxed_in": "r²SCAN+rVV10", "starting_structure": "a measured one from the Crystallography Open Database"}, "ground_state": {"method": "r²SCAN+rVV10", "program": "dft", "energy_above_hull_meV_per_atom": 163, "magnetic_order": "none"}, "notes_on_the_results": {"notes": ["Electrons, whose edge lies at Γ: 6.74 mₑ at 5° from b, 15.7 at 16° from the normal to the bc plane and 250 normal to the ab plane, with a harmonic mean of 13.9. Within the layers the mass runs from 6.74 mₑ at 5° from b to 15.7 at 15° from the normal to the bc plane, with a harmonic mean of 9.43. Their density-of-states mass, with all bands and valleys, is 8.20 mₑ. At the edge's own wavevector, the next band lies 0.20 eV higher. Among the states within 0.1 eV of the edge, that vertical distance falls to about 0.04 eV.", "Holes, whose edge lies at Γ: 12.8 mₑ at 11° from a, 47.2 at 4° from c and 210 at 3° from the normal to the ac plane, with a harmonic mean of 28.9. Within the layers the mass runs from 13.2 mₑ at 2° from a to 210 at 3° from the normal to the ac plane, with a harmonic mean of 24.8, or 20.9 with the heavier counted as 50. Their density-of-states mass, with all bands and valleys, is 12.7 mₑ. At the edge's own wavevector, the next band lies 0.17 eV lower. Among the states within 0.1 eV of the edge, that vertical distance falls to about 0.03 eV."], "on_the_method": {"known_error": "We have no test on bands as narrow as its electrons' and holes', whose masses depend strongly on the functional, and whose real carriers often hop as small polarons."}}, "run_times": {"this_property": ["r²SCAN+rVV10 single point with band energies, 5 runs (66 atoms, 18 k-points): from 10 s (bands at 1 k-point) to 93 s (bands at 320 k-points) on 16 vCPUs (AMD EPYC), summing to 4.3 min.", "BoltzTraP2, band interpolation and Boltzmann transport (66 atoms, 4 bands, 126 irreducible k-points): 3 s on 4 vCPUs (AMD EPYC).", "Together these used 70 vCPU-minutes."]}}